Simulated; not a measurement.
{"formula": "Ca2ZnGe2O7", "space_group": "P-42_1m", "property": "vacancy", "of": {"defect": "O vacancy", "charge": 0}, "method": {"name": "r²SCAN supercell, relaxed in a fixed cell", "program": "dft", "known_error": "In 25 pure metals the vacancy's energy was 0.3 eV from the measured one on average and up to 1.1 eV off, and O's in twelve oxides 0.8 eV and up to 1.9; no alloy or metallic compound was checked, and of magnetic compounds only two oxides, whose O vacancies were 0.3 and 0.9 eV too high."}, "notes": ["Only the neutral defect was calculated, though in a crystal with a gap a charged one may cost less.", "An element's sites are numbered in the order in which the structure lists them.", "The remaining notes are on the crystal's structure and ground state.", "The gap in r²SCAN is typically 20 to 30% too narrow, by our tests."], "values": {"formation_energy_with_its_atom_put_in_its_element_eV": null, "element_as": null, "change_of_net_moment_muB": null}, "structure": {"cell": {"a": 7.959, "c": 5.155}, "sites": [["Ca", "4e", 0.1661, 0.6661, 0.4917], ["Zn", "2a", 0, 0, 0], ["Ge", "4e", 0.3549, 0.8549, 0.0568], ["O", "2c", 0, 0.5, 0.7985], ["O", "4e", 0.3604, 0.8604, 0.7234], ["O", "8f", 0.0864, 0.1732, 0.7747]], "relaxed_in": "r²SCAN", "starting_structure": "a measured one from the Crystallography Open Database"}, "ground_state": {"method": "r²SCAN", "program": "dft", "energy_above_hull_meV_per_atom": 29, "magnetic_order": "none"}, "notes_on_the_results": {"notes": ["Its energy isn't settled. Of the 58 atoms over 5.0 Å away, it moves 4 by more than the 0.5 Å that is allowed. The largest such move is O's 0.63 Å, so the supercell may be too small for it, or the crystal unstable. The crystal itself has a lower form, into which the defect lets it relax. With the atom put back, the supercell of 96 atoms relaxes to 4 meV per atom under the crystal, or 0.38 eV in all. There O has moved furthest, by 0.64 Å, and to within 0.1 Å the space group is Cc. In a supercell of 96 atoms that repeats every 11.3 Å, the calculation gave 3.33 eV for the vacancy on O3, against O₂ molecules. The vacancy is set against the supercell relaxed without it, which lies 0.38 eV under the undistorted crystal. A lone vacancy's energy in this crystal may be very different, so nothing here counts as a value. A learned potential (PET-OMat) finds the crystal itself ready to distort, as DFT does, so DFT started from the undistorted crystal. Other minima weren't looked for, and one may be lower."]}, "run_times": {"this_property": ["The learned potential PET-OMat, relaxations of a supercell with a vacancy (95 atoms, 3 defect positions): 2.5 min on 16 vCPUs (AMD EPYC).", "r²SCAN relaxation in a fixed cell, 4 runs (9 k-points): from 65 s (95 atoms, 8 steps) to 92 s (95 atoms, 11 steps) on 16 vCPUs, summing to 5.0 min.", "r²SCAN single point, 9 runs: from 38 s (95 atoms, 9 k-points, spin-polarised) to 2.6 min (96 atoms, 16 k-points) on 16 vCPUs, summing to 9.8 min.", "r²SCAN single point, 2 runs (24 atoms): 14 s (36 k-points) and 20 s (64 k-points) on 4 vCPUs (AMD EPYC).", "Together these used 4.7 vCPU-hours.", "Its runs, timed or not, include those on the perfect crystal, but not any shared ones behind its element's energy."]}}